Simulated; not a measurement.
{"formula": "Sc2Fe12P7", "space_group": "Pm", "property": "orbital make-up of the electronic states", "method": {"name": "r²SCAN, with Löwdin's projections of the states", "program": "our DFT code", "known_error": "In our tests on 61 crystals, our DFT code and VASP agreed within 0.05 eV on a centre and 1 point on a share nine times in ten, but another choice of orbitals often changes a share by 10 to 60% of itself, and typically moves a centre by 0.1 eV, or by 0.3 for an early metal's d and 0.7 for a metal's p."}, "notes": ["Our DFT code projects the states on free atoms' orbitals, made orthogonal by Löwdin's method, and our own script averages over energy, so counts and shares are approximate.", "A shell's centre is the mean energy of the middle 80% of its filled states, over all its element's atoms, and its marks are the means around their 10% and 90% points. Its count includes its share of the bonds, so a formally empty shell has one too.", "Energies are from the Fermi level, and states are counted down to −12 eV, or −17 for Sc 3d and P 3p. A shell may have gaps between its marks, so its centre is a mean and needn't be a level. Weight in a distant band can pull a mark far out, and the centre too.", "Densities of states are of both spins, and are converged to about 5%, except beside narrow peaks and in dips. Those at the Fermi level are averaged over about 0.1 eV, so beside a steep edge they take in its tail.", "The rest of the states lies in shells that aren't named, such as most elements' outer s, or in no orbital, as between the atoms. Most metals' empty p shells aren't projected on, so their neighbours' counts and shares take in part of that weight.", "The d shell of Sc is wide enough to take in part of the neighbours' states, so its weight in the filled states and at the Fermi level can be too high.", "The remaining notes are on the crystal's structure and ground state.", "r²SCAN puts the magnetic metals Cr, Fe and Co too low in energy beside many of their compounds, so one that has been made can seem unstable, most of all where that element is among its competing phases.", "r²SCAN can give a metal moments that are too large, or that the real one lacks, and can choose the wrong order."], "caution": "The crystal's structure or ground state is in some doubt; see the notes after the results.", "values": {"filled_shells": {"Sc 3d": {"electrons_per_atom": 2.1, "centre_eV": -2.91, "lower_mark_eV": -8.2, "upper_mark_eV": -0.5}, "Fe 3d": {"electrons_per_atom": 6.8, "centre_eV": -2.81, "lower_mark_eV": -5.4, "upper_mark_eV": -0.7}, "P 3p": {"electrons_per_atom": 3.9, "centre_eV": -5.4, "lower_mark_eV": -7.4, "upper_mark_eV": -2.2}}, "states_at_the_fermi_level_per_eV_per_atom": 0.47, "mean_states_per_eV_per_atom_in_ranges_from_the_fermi_level": {"−1.5 to 0 eV": 0.69, "−0.3 to 0 eV": 0.57, "0 to 0.3 eV": 0.53, "0 to 1.5 eV": 0.79}, "shares_at_the_fermi_level_percent": {"Fe 3d": 79, "P 3p": 8, "Sc 3d": 6, "the rest": 7}, "states_at_the_fermi_level_per_eV_per_atom_of_its_element": {"Sc 3d": 0.31, "Fe 3d": 0.65, "P 3p": 0.11}}, "structure": {"cell": {"a": 9.165, "b": 3.494, "c": 9.215, "beta": 119.45}, "sites": [["Sc", "1a", 0, 0, 0], ["Sc", "1b", 0.3324, 0.5, 0.6697], ["Fe", "1a", 0.0932, 0, 0.3868], ["Fe", "1a", 0.2966, 0, 0.903], ["Fe", "1a", 0.3866, 0, 0.2153], ["Fe", "1a", 0.6166, 0, 0.7106], ["Fe", "1a", 0.7787, 0, 0.1733], ["Fe", "1a", 0.8249, 0, 0.6113], ["Fe", "1b", 0.05, 0.5, 0.7672], ["Fe", "1b", 0.2297, 0.5, 0.283], ["Fe", "1b", 0.5433, 0.5, 0.1221], ["Fe", "1b", 0.5791, 0.5, 0.4715], ["Fe", "1b", 0.7107, 0.5, 0.9434], ["Fe", "1b", 0.8992, 0.5, 0.4311], ["P", "1a", 0.0911, 0, 0.634], ["P", "1a", 0.3752, 0, 0.4626], ["P", "1a", 0.544, 0, 0.922], ["P", "1a", 0.6697, 0, 0.3369], ["P", "1b", 0.2463, 0.5, 0.0343], ["P", "1b", 0.8004, 0.5, 0.7576], ["P", "1b", 0.944, 0.5, 0.1986]], "relaxed_in": "r²SCAN", "starting_structure": "a calculated one from the Alexandria database"}, "ground_state": {"method": "r²SCAN", "program": "our DFT code", "energy_above_hull_meV_per_atom": 6, "magnetic_order": "ferrimagnetic", "kind_of_order_is_decided_in_this_method": false}, "notes_on_the_results": {"notes": ["Within 1.5 eV of the Fermi level the density of states, per eV and atom and averaged over about 0.1 eV, is highest (0.97) at +0.85 eV. Within 1.5 eV of the Fermi level it is lowest (0.46) at +0.05 eV.", "The remaining notes are on the crystal's structure and ground state.", "The crystal's relaxation began in space group P-6 with 21 atoms in the primitive cell, and didn't keep that symmetry.", "The magnetic order is undecided, since the lowest states are too close to rank with confidence.", "A non-collinear magnetic order, of which none was calculated, is likely to be lower."]}, "run_times": {"this_property": ["Our DFT code, r²SCAN single point with density of states (21 atoms, 250 k-points, 1,368-point k-mesh for the density of states, spin-polarised): 9.2 min on 16 vCPUs (AMD EPYC)."]}}